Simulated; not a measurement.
{"formula": "Li2Sb(CO3)(PO4)", "space_group": "P2_1/m", "property": "band gap", "method": {"name": "HSE06, without phonons or spin–orbit coupling, but for the values that name the coupling", "program": "dft", "known_error": "In our tests on crystals other than halides to which it gave 4 to 6 eV, HSE06 missed 14 measured band gaps by 0.4 eV on average, nearly always too narrow, and 28 edges of absorption by as much, either way."}, "notes": ["The change that spin–orbit coupling makes to the gap is from HSE06 made self-consistent with it.", "Coordinates of k are in the reciprocal axes of the conventional cell."], "caution": "The crystal's structure or ground state is in some doubt; see the notes after the results.", "structure": {"cell": {"a": 5.073, "b": 6.613, "c": 9.304, "beta": 95.19}, "sites": [["Li", "4f", 0.229, 0.0529, 0.2046], ["Sb", "2e", 0.1682, 0.25, 0.6376], ["C", "2e", 0.1575, 0.25, 0.9191], ["P", "2e", 0.7568, 0.25, 0.3672], ["O", "2e", 0.1245, 0.25, 0.05], ["O", "2e", 0.3806, 0.25, 0.8643], ["O", "2e", 0.4711, 0.25, 0.307], ["O", "2e", 0.7787, 0.25, 0.5359], ["O", "2e", 0.9481, 0.25, 0.8196], ["O", "4f", 0.0866, 0.5651, 0.6824]], "relaxed_in": "r²SCAN", "starting_structure": "a calculated one from the Materials Project"}, "values": {"band_gap_eV": 5.51, "gap_type": "direct", "valence_top_at": "zone-boundary point k = (0.5, 0.5, −0.5)", "conduction_bottom_at": "zone-boundary point k = (0.5, 0.5, −0.5)", "least_direct_gap_eV": 5.51, "band_gap_with_spin_orbit_eV": 5.44, "least_direct_gap_with_spin_orbit_eV": 5.44}, "ground_state": {"method": "r²SCAN", "program": "dft", "energy_above_hull_meV_per_atom": 41, "band_gap_eV": 4.71, "band_gap_with_spin_orbit_eV": 4.64, "magnetic_order": "none"}, "notes_on_the_results": {"notes": ["The remaining notes are on the crystal's structure and ground state.", "The crystal's relaxation moved far from the starting structure.", "Learned potentials relaxed some other structures of this formula and put them higher, and DFT didn't calculate them, so one may still be lower."]}, "run_times": {"this_property": ["HSE06 single point with band energies, 2 runs (24 atoms): 16 s (18 k-points, bands at 2 k-points) and 38 s (16 k-points, bands at 6 k-points) on 16 vCPUs (Intel Xeon).", "HSE06+SOC single point with band energies (24 atoms, 18 k-points, bands at 2 k-points): 88 s on 32 vCPUs (Intel Xeon).", "Together these used 61 vCPU-minutes."]}}